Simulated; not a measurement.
{"formula": "PdSn2", "space_group": "I4_1/acd", "property": "electric field gradients and quadrupole couplings", "method": {"name": "r²SCAN", "program": "dft", "known_error": "In our tests on 74 crystals, 83 quadrupole couplings of various elements lay typically 10% from the measured ones, and within 25% four times in five, though small ones can be far off."}, "notes": ["The gradients are for atoms at rest. Vzz is the tensor's principal value of largest size. A site's number counts its element's sites in the structure's order.", "Spin–orbit coupling is left out, which can move the gradients at and beside Sn. In our tests it moved some heavy elements' by next to nothing, and Bi's in Bi₂Se₃ by over half.", "The remaining notes are on the crystal's structure and ground state.", "A real form can lie above another if it is made at high pressure or temperature. DFT can also misrank two forms, as r²SCAN puts rutile above anatase, and hcp Co above bcc."], "values": {"sites": {"Pd": {"Vzz_1e21_V_per_m2": null}, "Sn1": {"Vzz_1e21_V_per_m2": -1.87, "asymmetry": 0.41, "Vzz_axis": "at 73° to its shortest bond (to Pd)"}, "Sn2": {"Vzz_1e21_V_per_m2": 8.96, "asymmetry": 0.03, "Vzz_axis": "along c"}}}, "structure": {"origin_choice": 2, "cell": {"a": 6.532, "c": 24.562}, "sites": [["Pd", "16d", 0, 0.25, 0.3166], ["Sn", "16e", 0.2509, 0, 0.25], ["Sn", "16f", 0.1589, 0.4089, 0.125]], "relaxed_in": "r²SCAN", "starting_structure": "a measured one from the Crystallography Open Database"}, "ground_state": {"method": "r²SCAN", "program": "dft", "energy_above_hull_meV_per_atom": 7, "magnetic_order": "none"}, "notes_on_the_results": {"notes": ["In 10²¹ V/m², Vzz comes out as −2.04 (asymmetry 0.17) at Pd. That isn't given as a value, since it's what is left of large parts that cancel, on which our codes have disagreed.", "By Löwdin's projections, Sn1's p orbital along the axis of Vzz holds 0.85 electrons, and the two across it 0.82 each on average; Sn2's p orbital along the axis of Vzz holds 0.77 electrons, and the two across it 0.87 each on average. These counts move charge from anions to cations, so they compare only between sites with like neighbours, and to about 0.03 electron. So small an imbalance says little about the gradient.", "The remaining notes are on the crystal's structure and ground state.", "The crystal lies 7 meV per atom above another structure of this formula, one built by analogy with a form of PtSn₂, in space group Fm-3m."]}, "run_times": {"this_property": ["r²SCAN single point with electric field gradients, 2 runs (24 atoms): 22 s (243 k-points) and 24 s (392 k-points) on 16 vCPUs.", "r²SCAN single point (24 atoms, 243 k-points): 55 s on 16 vCPUs (Intel Xeon).", "Together these used 27 vCPU-minutes."]}}